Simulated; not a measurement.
{"series": "The ions of CoF₂₋ₙClₙ, in the gas", "what_changes": "the number of F ligands that Cl replaces, n", "about": "These values are gathered from the members' own records, and the series may have further members that aren't given here. A pair of members is compared in the methods that have both. The methods disagree on it if two put it in opposite orders, each by more than any stated margin, and it's otherwise too close to tell if one is within that margin. Signs are counted likewise. A percentage is null where the mean size is within the margin. Agreement between methods doesn't show that they're right.", "quantities": [{"quantity": "the vertical ionisation energy, in eV", "methods_and_checks": ["Single points in PySCF, in a triple-zeta basis with diffuse functions (quadruple zeta for CCSD(T)), on ωB97X-D3(BJ) structures, with a shared spin–orbit shift and, unless the value is vertical, zero-point energy. A member may never have been made. The check that follows covers only the members that are marked as within it. On 24 measured vertical ionisation energies of transition metals' compounds (d⁰ and d¹⁰ halides and oxides, metallocenes and two carbonyls), ωB97M-V is off by a mean of 0.22 eV (2.3%), which passes the limit of 5% that was set beforehand, as do its trends."], "members": [{"member": "CoF2", "ωB97M-V": 11.48, "PBE0-D3(BJ)": 11.25, "r²SCAN-D4": 10.7, "B2GP-PLYP-D3(BJ)": 11.58, "CCSD(T)": 11.43}, {"member": "CoFCl", "ωB97M-V": 11.09, "PBE0-D3(BJ)": 10.77, "r²SCAN-D4": 10.2, "B2GP-PLYP-D3(BJ)": 11.07, "CCSD(T)": 11.07}, {"member": "CoCl2", "ωB97M-V": 10.92, "PBE0-D3(BJ)": 10.46, "r²SCAN-D4": 10.01, "B2GP-PLYP-D3(BJ)": 10.7, "CCSD(T)": 10.7}], "agreement": {"margin": 0.05, "all methods": {"on_each_member's_sign": {"agree": 3, "disagree": 0}, "on_each_pair's_order": {"agree": 3, "disagree": 0}}, "PBE0-D3(BJ) against ωB97M-V": {"on_each_member's_sign": {"agree": 3, "disagree": 0}, "on_each_pair's_order": {"agree": 3, "disagree": 0}, "mean_difference": -0.337, "mean_absolute_difference_as_percent_of_the_mean_size": 3.0, "mean_absolute_difference_in_changes_between_members_as_percent_of_their_mean_size": 41.1}, "r²SCAN-D4 against ωB97M-V": {"on_each_member's_sign": {"agree": 3, "disagree": 0}, "on_each_pair's_order": {"agree": 3, "disagree": 0}, "mean_difference": -0.86, "mean_absolute_difference_as_percent_of_the_mean_size": 7.7, "mean_absolute_difference_in_changes_between_members_as_percent_of_their_mean_size": 23.2}, "B2GP-PLYP-D3(BJ) against ωB97M-V": {"on_each_member's_sign": {"agree": 3, "disagree": 0}, "on_each_pair's_order": {"agree": 3, "disagree": 0}, "mean_difference": -0.0467, "mean_absolute_difference_as_percent_of_the_mean_size": 1.0, "mean_absolute_difference_in_changes_between_members_as_percent_of_their_mean_size": 57.1}, "CCSD(T) against ωB97M-V": {"on_each_member's_sign": {"agree": 3, "disagree": 0}, "on_each_pair's_order": {"agree": 3, "disagree": 0}, "mean_difference": -0.0967, "mean_absolute_difference_as_percent_of_the_mean_size": 0.9, "mean_absolute_difference_in_changes_between_members_as_percent_of_their_mean_size": 35.7}}}, {"quantity": "the adiabatic ionisation energy, in eV", "methods_and_checks": ["Single points in PySCF, in a triple-zeta basis with diffuse functions (quadruple zeta for CCSD(T)), on ωB97X-D3(BJ) structures, with a shared spin–orbit shift and, unless the value is vertical, zero-point energy. A member may never have been made. Each ion has the lowest form that any start reached. Other isomers weren't searched for, and may lie lower. The check that follows covers only the members that are marked as within it. On 23 measured adiabatic ionisation energies of transition metals' compounds (small oxides, carbonyls, Cp compounds and three monofluorides), ωB97M-V is off by a mean of 0.22 eV (2.9%), which passes the limit of 5% that was set beforehand, as do its trends."], "members": [{"member": "CoF2", "ωB97M-V": 11.25, "PBE0-D3(BJ)": 11.02, "r²SCAN-D4": 10.52, "B2GP-PLYP-D3(BJ)": 11.34, "CCSD(T)": 11.16}, {"member": "CoFCl", "ωB97M-V": 10.9, "PBE0-D3(BJ)": 10.59, "r²SCAN-D4": 10.06, "B2GP-PLYP-D3(BJ)": 10.88, "CCSD(T)": 10.74}, {"member": "CoCl2", "ωB97M-V": 10.82, "PBE0-D3(BJ)": 10.39, "r²SCAN-D4": 9.96, "B2GP-PLYP-D3(BJ)": 10.62, "CCSD(T)": 10.61}], "agreement": {"margin": 0.05, "all methods": {"on_each_member's_sign": {"agree": 3, "disagree": 0}, "on_each_pair's_order": {"agree": 3, "disagree": 0}}, "PBE0-D3(BJ) against ωB97M-V": {"on_each_member's_sign": {"agree": 3, "disagree": 0}, "on_each_pair's_order": {"agree": 3, "disagree": 0}, "mean_difference": -0.323, "mean_absolute_difference_as_percent_of_the_mean_size": 2.9, "mean_absolute_difference_in_changes_between_members_as_percent_of_their_mean_size": 46.5}, "r²SCAN-D4 against ωB97M-V": {"on_each_member's_sign": {"agree": 3, "disagree": 0}, "on_each_pair's_order": {"agree": 3, "disagree": 0}, "mean_difference": -0.81, "mean_absolute_difference_as_percent_of_the_mean_size": 7.4, "mean_absolute_difference_in_changes_between_members_as_percent_of_their_mean_size": 30.2}, "B2GP-PLYP-D3(BJ) against ωB97M-V": {"on_each_member's_sign": {"agree": 3, "disagree": 0}, "on_each_pair's_order": {"agree": 3, "disagree": 0}, "mean_difference": -0.0433, "mean_absolute_difference_as_percent_of_the_mean_size": 0.9, "mean_absolute_difference_in_changes_between_members_as_percent_of_their_mean_size": 67.4}, "CCSD(T) against ωB97M-V": {"on_each_member's_sign": {"agree": 3, "disagree": 0}, "on_each_pair's_order": {"agree": 3, "disagree": 0}, "mean_difference": -0.153, "mean_absolute_difference_as_percent_of_the_mean_size": 1.4, "mean_absolute_difference_in_changes_between_members_as_percent_of_their_mean_size": 27.9}}}, {"quantity": "the adiabatic electron affinity, in eV", "methods_and_checks": ["Single points in PySCF, in a triple-zeta basis with diffuse functions (quadruple zeta for CCSD(T)), on ωB97X-D3(BJ) structures, with a shared spin–orbit shift and, unless the value is vertical, zero-point energy. A member may never have been made. Each ion has the lowest form that any start reached. Other isomers weren't searched for, and may lie lower. The check that follows covers only the members that are marked as within it. On 36 measured adiabatic electron affinities of transition metals' compounds (mostly oxides and carbonyls, with only two halides), ωB97M-V is off by a mean of 0.20 eV (9.8%), which passes the limit of 12% that was set beforehand, as do its trends."], "members": [{"member": "CoF2", "note": "In the reference determinant of CCSD(T), CoF2⁻ is a mixture of spins (⟨S²⟩ is 2.35, against 2.00 for a pure triplet), which makes CCSD(T) and B2GP-PLYP-D3(BJ) less sure.", "ωB97M-V": 1.95, "PBE0-D3(BJ)": 1.83, "r²SCAN-D4": 2.1, "B2GP-PLYP-D3(BJ)": 1.67, "CCSD(T)": 1.89}, {"member": "CoFCl", "note": "In the reference determinant of CCSD(T), CoFCl⁻ is a mixture of spins (⟨S²⟩ is 2.19, against 2.00 for a pure triplet), which makes CCSD(T) and B2GP-PLYP-D3(BJ) less sure.", "ωB97M-V": 2.31, "PBE0-D3(BJ)": 2.17, "r²SCAN-D4": 2.42, "B2GP-PLYP-D3(BJ)": 2.12, "CCSD(T)": 2.26}, {"member": "CoCl2", "note": "In the reference determinant of B2GP-PLYP-D3(BJ), CoCl2⁻ is a mixture of spins (⟨S²⟩ is 2.17, against 2.00 for a pure triplet), which makes B2GP-PLYP-D3(BJ) less sure.", "ωB97M-V": 2.53, "PBE0-D3(BJ)": 2.42, "r²SCAN-D4": 2.52, "B2GP-PLYP-D3(BJ)": 2.69, "CCSD(T)": 2.48}], "agreement": {"margin": 0.05, "all methods": {"on_each_member's_sign": {"agree": 3, "disagree": 0}, "on_each_pair's_order": {"agree": 3, "disagree": 0}}, "PBE0-D3(BJ) against ωB97M-V": {"on_each_member's_sign": {"agree": 3, "disagree": 0}, "on_each_pair's_order": {"agree": 3, "disagree": 0}, "mean_difference": -0.123, "mean_absolute_difference_as_percent_of_the_mean_size": 5.4, "mean_absolute_difference_in_changes_between_members_as_percent_of_their_mean_size": 5.2}, "r²SCAN-D4 against ωB97M-V": {"on_each_member's_sign": {"agree": 3, "disagree": 0}, "on_each_pair's_order": {"agree": 3, "disagree": 0}, "mean_difference": 0.0833, "mean_absolute_difference_as_percent_of_the_mean_size": 4.0, "mean_absolute_difference_in_changes_between_members_as_percent_of_their_mean_size": 27.6}, "B2GP-PLYP-D3(BJ) against ωB97M-V": {"on_each_member's_sign": {"agree": 3, "disagree": 0}, "on_each_pair's_order": {"agree": 3, "disagree": 0}, "mean_difference": -0.103, "mean_absolute_difference_as_percent_of_the_mean_size": 9.3, "mean_absolute_difference_in_changes_between_members_as_percent_of_their_mean_size": 75.9}, "CCSD(T) against ωB97M-V": {"on_each_member's_sign": {"agree": 3, "disagree": 0}, "on_each_pair's_order": {"agree": 3, "disagree": 0}, "mean_difference": -0.0533, "mean_absolute_difference_as_percent_of_the_mean_size": 2.4, "mean_absolute_difference_in_changes_between_members_as_percent_of_their_mean_size": 1.7}}}, {"quantity": "the peak of the total cross section for ionisation by electrons, in Å²", "methods_and_checks": ["The binary-encounter-Bethe (BEB) model, on PySCF's Hartree–Fock orbitals with its threshold moved to DFT's ionisation energy, or on G₀W₀'s levels from ωB97X-D3(BJ). Both have core potentials beyond Ne. On 1 measured peak cross section of a transition metal's compound, BEB on Hartree–Fock's levels is off by 0.30 Å² (2.0%), but that is too few to judge."], "members": [{"member": "CoF2", "BEB on Hartree–Fock's levels": 4.99, "BEB on G₀W₀'s levels": 5.96}, {"member": "CoFCl", "BEB on Hartree–Fock's levels": 7.11, "BEB on G₀W₀'s levels": 7.49}, {"member": "CoCl2", "BEB on Hartree–Fock's levels": 8.89, "BEB on G₀W₀'s levels": 9.72}], "agreement": {"BEB on G₀W₀'s levels against BEB on Hartree–Fock's levels": {"on_each_member's_sign": {"agree": 3, "disagree": 0}, "on_each_pair's_order": {"agree": 3, "disagree": 0}, "mean_difference": 0.727, "mean_absolute_difference_as_percent_of_the_mean_size": 10.4, "mean_absolute_difference_in_changes_between_members_as_percent_of_their_mean_size": 15.1}}}, {"quantity": "the mean static electronic polarisability, in Å³", "methods_and_checks": ["ωB97M-V without its VV10 term, in PySCF, with all electrons in x2c-TZVPPall and diffuse functions. The polarisability is the electronic part alone, from the dipole in small static fields. The check that follows covers only the members that are marked as within it. On 16 measured polarisabilities (of hydrides, halides, three metallocenes and OsO4), ωB97M-V is off by a mean of 0.31 Å³ (3.6%), which passes the limit of 6% that was set beforehand, as do its trends."], "members": [{"member": "CoF2", "ωB97M-V": 3.31}, {"member": "CoFCl", "ωB97M-V": 5.59}, {"member": "CoCl2", "ωB97M-V": 8.24}]}]}